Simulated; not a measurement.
{"step": "Mo(NH3)Br4* → MoBr4* + NH3*", "face": "β-Mo₂N(001)", "about": "Part of a network of reactions for the thermal atomic layer deposition of Mo2N on itself. The slab was cut from the crystal at rev-vdW-DF2's lattice (a = 4.244, c = 7.987 Å), and is 10.3 Å thick, with its lowest 67% of atoms held and Mo and N outermost. In rev-vdW-DF2 it had the lowest surface energy of 12 endings with the film's own formula, of 8 low-index faces that aren't polar, each in its smallest cell. In rev-vdW-DF2's tests of this slab with Cl, CO and an adatom, a finer k-mesh than the energies' moved an energy of adsorption by up to 0.03 eV (1.3%), a wider cell (where the site was the same) by 0.01 eV (0.4%), and more held layers by 0.01 eV (0.6%), where the percentages are of those energies' mean size. In rev-vdW-DF2 3.5% of the bulk crystal's phonon modes are imaginary, down to 125i cm⁻¹, so it may distort, though this slab didn't. By that functional's static energies this ending would take up more N wherever the film is stable, so a lone fragment here binds to a face that would probably be partly covered. Vibrations are taken on a rigid slab, so by the reduced mass the stretch of a bond to one of its N, other than H's, can be a quarter or more too low. The film is taken to be this form of the crystal, though it may grow in another, or be amorphous.", "method": "Plane-wave PAW DFT in our DFT code. rev-vdW-DF2 made the structures and vibrations, from starts that learned potentials proposed, and r²SCAN+rVV10, optB88-vdW and RPBE are single points on those structures. optB88-vdW is close kin to rev-vdW-DF2, so their agreement shows little, and RPBE has no dispersion, so it binds large fragments too weakly. A star marks what is adsorbed. Each fragment is alone in its cell on a clean face, where a film that grows is crowded and rough. Energies are electronic, with no zero-point energy unless they say so. The slab is Mo72N36, with its lowest 72 atoms held, in a cell of 1.08 nm² by 32.5 Å, with a dipole correction. Its k-mesh is 2×2 shifted for structures and 3×3 shifted for energies, which are extrapolated from a Gaussian smearing of 0.2 eV. Each energy had a search for lower electronic states. rev-vdW-DF2's also tested for a magnet, and the other methods have spin only where it found one. Wavenumbers are with the slab held still, so by the reduced mass the stretch of a bond to one of its atoms is too low, by up to about half where that atom is much the lighter. Reactants and products are each at their lowest found, and apart, from runs that aren't among those timed here. For a metal complex that any cycle doses, a whole silane, H2, O2, O3 and N2O, that is only among the forms in which it lands from the gas. Atoms count as bonded within 1.22 times the sum of their covalent radii plus 0.1 Å, and hollows of different stacking aren't told apart.", "search": "The learned potential PET-MAD began 18 scans and 40 guesses with the bonds half made, and refined the lowest, which it also tried at 24 other places. Another learned potential climbed from 32 copies of the lowest tops. DFT tried 3 of the lowest paths, and a lower one may exist. Moves between sites and conformers are taken to be faster than the step. One calculator jumped between all these structures, which is the likely cause of any warning on its trajectory's energy.", "known_errors": ["Against 15 barriers of small molecules on Ru, Rh, Ir and NiAl, derived from measurements (three are those of functionals that match molecular beams, one of them RPBE), the mean absolute error was 0.41 eV (46% of the mean size) in rev-vdW-DF2, 0.50 (55%) in r²SCAN+rVV10, 0.35 (39%) in optB88-vdW and 0.16 (18%) in RPBE. On average rev-vdW-DF2 put the 7 from the gas 0.56 eV (77%) too low, the 5 splittings on the surface 0.29 eV (31%) too low and the 3 recombinations 0.28 eV (22%) too high. In rev-vdW-DF2, 29 differences between them of over 0.2 eV (0.87 on average) were 58% off, and 86% had the right sign. So rev-vdW-DF2 missed our pass mark (0.2 eV and 25%, with differences under 50% off and 85% right in sign). RPBE met it. Trends between faces are barely tested. No measured case had a halogen, a precursor or a large ligand, or was on Mo or a silicide.", "In all 26 whole reactions that were checked against tabulated enthalpies (of metal halides, carbonyls and RuO₄), all four methods put the way from the gaseous precursor to the film too far uphill, by a mean 1.6 to 1.9 eV a molecule (47% to 57% of the mean size). Their spread doesn't show this error, and how it's shared among the steps is unknown.", "A random 162 steps were searched again on PET-MAD alone, about three times as hard and from another seed. In rev-vdW-DF2 its top was over 0.1 eV lower (about 14% of a typical barrier) in 24, and that much higher in 11. Only 10 of the lower ones were converged saddles that lead to the products, and those were at most 0.5 eV lower.", "As a test of the program alone, VASP made r²SCAN+rVV10 single points on the same structures for 1099 steps of smaller fragments without spin. Its barriers differed from our DFT code's by a mean 0.004 eV (0.6% of their mean size), and by at most 0.03."], "outcome": "In DFT a rough band between a minimum of the reactants and one of the products showed no saddle above both, so the top is the highest minimum on it.", "top_above_the_reactants_eV": {"rev-vdW-DF2": 1.21, "r²SCAN+rVV10": 1.25, "optB88-vdW": 1.21, "RPBE": 0.71, "range": "0.54 eV, 49% of their mean size (0.04 eV without RPBE)"}, "reaction_energy_eV": {"rev-vdW-DF2": -0.36, "r²SCAN+rVV10": -0.46, "optB88-vdW": -0.52, "RPBE": -0.35, "range": "0.17 eV, 40% of their mean size (0.16 eV without RPBE)", "signs": "agree"}, "rates": {"about": "By transition-state theory, at kT/h over the highest in free energy of the top and the two sides, with no tunnelling, diffusion or count of equivalent paths. Where two fragments meet, a constant is per site, and is to be multiplied by both coverages. The adsorbate's atoms vibrate harmonically on a rigid slab, with imaginary modes and those under 50 cm⁻¹ raised to that, which understates the entropy of what is loosely bound.", "°C": [200, 300, 400], "forward": {"rev-vdW-DF2_zero_point_change_to_the_top_eV": -0.11, "rev-vdW-DF2_prefactor_over_the_top_at_300_°C_per_s": "2.8e+16", "log10_rate_constant_per_s": {"rev-vdW-DF2": [4.5, 6.8, 8.4], "r²SCAN+rVV10": [4.0, 6.3, 8.0], "optB88-vdW": [4.5, 6.8, 8.4], "RPBE": [9.8, 11.1, 12.1], "range": [5.8, 4.8, 4.1], "range_without_RPBE": [0.5, 0.5, 0.4]}}, "backward": {"rev-vdW-DF2_zero_point_change_to_the_top_eV": -0.09, "rev-vdW-DF2_prefactor_over_the_top_at_300_°C_per_s": "1.3e+16", "log10_rate_constant_per_s": {"rev-vdW-DF2": [0.2, 3.1, 5.2], "r²SCAN+rVV10": [-1.4, 1.8, 4.1], "optB88-vdW": [-1.6, 1.7, 4.0], "RPBE": [5.5, 7.6, 9.0], "range": [7.1, 5.9, 5.0], "range_without_RPBE": [1.8, 1.4, 1.2]}}}, "in_rev-vdW-DF2": {"apart": {"Mo(NH3)Br4*": "Mo to 4 Mo; Br to 1 Mo (×4)", "MoBr4*": "Mo to 1 Mo; Br to 1 Mo (×4)", "NH3*": "N to 1 Mo"}, "along_the_path": {"before": {"eV_against_the_top_on_the_structures_mesh": -1.2, "parting_Mo1–N6_Å": 2.29, "bonded": "Mo to 4 Mo; Br to 1 Mo (×4)"}, "top": {"eV_against_the_top_on_the_structures_mesh": 0.0, "parting_Mo1–N6_Å": 6.17, "bonded": "Mo to 4 Mo; Br to 1 Mo (×4)"}, "after": {"eV_against_the_top_on_the_structures_mesh": 0.0, "parting_Mo1–N6_Å": 6.17, "bonded": "Mo to 4 Mo; Br to 1 Mo (×4)"}}, "at_the_top": {"bonds_to_the_slab_Å": {"Mo1–Mo(s)": [2.89, 2.89, 2.95, 2.95], "Br2–Mo(s)": [2.62], "Br3–Mo(s)": [2.62], "Br4–Mo(s)": [2.62], "Br5–Mo(s)": [2.62]}, "own_bonds_Å": {"Mo1–Br2": 2.59, "Mo1–Br3": 2.57, "Mo1–Br4": 2.59, "Mo1–Br5": 2.57, "N6–H7": 1.02, "N6–H8": 1.02, "N6–H9": 1.02}, "bader_charge_e": -1.1, "bader_charges_e": {"Mo1": 0.82, "Br2": -0.48, "Br3": -0.48, "Br4": -0.48, "Br5": -0.48, "N6": -1.0, "H7": 0.33, "H8": 0.33, "H9": 0.33}, "work_function_eV": {"clean": 4.15, "with_it": 3.9}, "d_band_centre_of_the_bonded_atoms_when_clean_eV": -0.3, "moment_of_the_cell_μB": 1.19, "largest_move_of_a_slab_atom_Å": 0.12, "wavenumbers_cm-1": "65i 44i 12i 5i 32 38 40 46 51 96 97 98 108 127 128 135 141 161 187 222 225 1007 1618 1619 3372 3492 3492", "structure_Å": "Mo1 0.00 0.00 1.83; Br2 -1.79 1.80 2.36; Br3 1.79 1.77 2.33; Br4 1.79 -1.80 2.37; Br5 -1.79 -1.78 2.33; N6 0.00 0.02 8.00; H7 -0.38 0.91 8.33; H8 0.96 -0.03 8.34; H9 -0.52 -0.72 8.49; Mo(s) 1.48 1.47 -0.26; Mo(s) -1.48 -1.47 -0.26; Mo(s) -1.44 1.45 -0.21; Mo(s) 1.45 -1.46 -0.21"}}, "doubts": ["Some of these results are doubtful; see the notes after them."], "notes_on_the_results": {"doubts": ["Mo(NH3)Br4* has a moment in r²SCAN+rVV10 that differs from rev-vdW-DF2's by over 2 μB, so that energy may include the slab's own magnetism.", "MoBr4* has a moment in r²SCAN+rVV10 that differs from rev-vdW-DF2's by over 2 μB, so that energy may include the slab's own magnetism.", "NH3* had the program's warning on its electronic state: density in vacuum.", "The top has a moment in r²SCAN+rVV10 that differs from rev-vdW-DF2's by over 2 μB, so that energy may include the slab's own magnetism."]}, "run_times": ["a search for a fragment's poses with the learned potential PET-MAD (117 atoms): 973 s on 16 vCPUs (AMD EPYC).", "a search for a step's saddles with the learned potential PET-MAD (117 atoms): 2,927 s on 16 vCPUs (Intel Xeon).", "rev-vdW-DF2 search for a saddle and its ends in our DFT code, with the learned potential PET-MAD choosing the steps, 2 runs (117 atoms): 1,039 to 15,243 s each on 16 vCPUs (Intel Xeon).", "rev-vdW-DF2 relaxation of a slab in our DFT code (108 atoms): 56 s on 16 vCPUs (AMD EPYC).", "rev-vdW-DF2 single point on a slab in our DFT code, with a search for lower electronic states, 2 runs (108 atoms): 53 to 848 s each on 16 vCPUs (Intel Xeon).", "r²SCAN+rVV10 single point on a slab in our DFT code, with a search for lower electronic states (108 atoms): 266 s on 16 vCPUs (AMD EPYC).", "optB88-vdW single point on a slab in our DFT code, with a search for lower electronic states (108 atoms): 157 s on 16 vCPUs (Intel Xeon).", "RPBE single point on a slab in our DFT code, with a search for lower electronic states (108 atoms): 153 s on 16 vCPUs (Intel Xeon).", "searches for saddles and their ends with a learned potential, and not DFT (117 atoms): 30 s on one shared H100.", "rev-vdW-DF2 single point on a slab in our DFT code, with a search for lower electronic states (117 atoms): 268 s on 32 vCPUs (AMD EPYC).", "r²SCAN+rVV10 single point on a slab in our DFT code, with a search for lower electronic states (117 atoms): 924 s on 32 vCPUs (AMD EPYC).", "optB88-vdW single point on a slab in our DFT code, with a search for lower electronic states (117 atoms): 303 s on 32 vCPUs (AMD EPYC).", "RPBE single point on a slab in our DFT code, with a search for lower electronic states (117 atoms): 216 s on 32 vCPUs (AMD EPYC).", "rev-vdW-DF2 force constants of an adsorbate by finite differences in our DFT code, 2 runs (117 atoms): 1,738 to 2,065 s each on 16 vCPUs (Intel Xeon)."]}